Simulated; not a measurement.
{"formula": "Sr3ZnPtO6", "space_group": "R-3c", "property": "point defect", "of": {"defect": "interstitial O"}, "method": {"name": "r²SCAN supercell at one k-point, searched from several starting structures in PBEsol, corrected for its size, and set against HSE06's band edges", "program": "VASP 6.6.1, with our DFT code for the band edges and the permittivity, and pydefect 0.10.1 for the correction"}, "notes": ["Charges from +2 to −2 were calculated, in a supercell of 66 atoms whose images lie 9.6 Å apart. There, at one mean-value k-point, away from Γ, VASP relaxed 15 defect structures with PBEsol, and then, with r²SCAN, the best at each charge that the defect held. A relaxation stops, often at its first step in the second functional, once it is predicted to gain under 4 meV more in the first or 8 meV in the second, and that gain is counted. One that runs out of steps may have up to 50 meV left. The size correction (after Kumagai and Oba) uses a static permittivity of 12.9 to 13.5 by axis.", "The band edges are HSE06's, by our DFT code, 4.4 eV apart. Aligned by the mean electrostatic potential, HSE06's valence-band top lies 0.88 eV below r²SCAN's, and its conduction-band bottom 0.47 eV above r²SCAN's, whose gap is 3.04 eV with the supercell's settings. These values leave out spin–orbit coupling, which narrows the ground state's gap by 0.07 eV. Unless it is said below, a deep level stays put while those edges move, so its depth changes by that edge's shift.", "Each charge's spin was chosen at a k-point that splits degenerate levels, and in PBEsol unless another came close there, so a higher one may be the true one. Only its likeliest places were calculated, so a lower one may have been missed. Only the nearest neighbours are listed, so longer bonds may be left out.", "The remaining notes are on the crystal's structure and ground state.", "In our tests on compounds of Rh, Ir, Pd, Pt or Au with oxygen or a halogen, the gap in r²SCAN was typically 30 to 50% narrower than HSE06's, which may itself be too wide."], "caution": "Some of these results are doubtful; see the notes after them.", "structure": {"cell": {"a": 9.602, "c": 11.245}, "sites": [["Sr", "18e", 0.3644, 0, 0.25], ["Zn", "6a", 0, 0, 0.25], ["Pt", "6b", 0, 0, 0], ["O", "36f", 0.0202, 0.1727, 0.3861]], "relaxed_in": "r²SCAN", "starting_structure": "a measured one from the Crystallography Open Database"}, "values": {"stable_charges": null, "transition_levels": null, "formation_energy_with_fermi_level_at_valence_band_top_eV": null, "formation_energy_with_fermi_level_in_mid_gap_eV": null}, "ground_state": {"method": "r²SCAN", "program": "our DFT code", "energy_above_hull_meV_per_atom": 0, "magnetic_order": "none"}, "notes_on_the_results": {"notes": ["The defect's levels aren't settled, since at a charge of −1 a run didn't finish or didn't settle.", "The study goes on without counting those runs of the defect, so none of the numbers below is settled. As the Fermi level rises through the gap, the defect's charge goes from 0 to −1, then −2. (0/−1) lies 2.02 eV above the valence-band top and 2.38 eV below the conduction-band bottom. (−1/−2) lies 2.13 eV above the valence-band top and 2.26 eV below the conduction-band bottom. But one of the defect's orbitals is on the border between those that move with their band edge and those that don't, which leaves its donor level (between 3.64 and 4.39 eV below the conduction-band bottom) unsettled.", "At a charge of −2, it has 1 Zn at 1.89 Å and 4 Sr at 2.26 to 2.80 Å. At a charge of −1, with one unpaired electron and 58% of the atoms' spin on one O, it has 1 Zn at 1.88 Å and 3 Sr at 2.38 to 2.70 Å. At a charge of 0, it has 1 O at 1.49 Å.", "Formation energy, not settled: 1.91 eV with the Fermi level in mid-gap (2.16 eV at the valence-band top and −2.48 eV at the conduction-band bottom), under the conditions of growth that favour the defect most, with a chemical potential, counted from the element at 0 K, of −1.10 eV for O, in equilibrium with O₂ gas at 1000 K and 1 bar. Under the conditions that favour it least, it costs 0.62 eV more. Where the energy is below zero, the defect would form until it had moved the Fermi level.", "At a charge of −1 the defect can capture an electron from the conduction-band bottom, which frees 2.26 eV. Its luminescence isn't settled, since its levels aren't, so these numbers are only for information. The atoms then move, by 3.3 amu^½ Å in mass-weighted distance, and give 1.04 eV to phonons, so the emission peaks at 1.22 eV. Of that relaxation, 0.27 eV is the correction for the cell's size, mostly for the ions' polarisation beyond it. The motion and its forces are only those within the cell. By the forces that set off that motion, the phonons' mean energy is 49 meV, and so the Huang–Rhys factor is 21. That makes the band 0.53 eV wide at half its height in the cold, and 0.62 eV at 300 K. The two states' parabolas cross 0.36 eV up, which is the classical barrier to capture without light. Any error in HSE06's gap passes into these energies.", "At a charge of −1 at least one starting structure didn't settle, or rearranged the whole cell, and is left out."], "on_the_method": {"known_error": "This sort of defect wasn't checked systematically, but donors' levels deeper than 0.1 eV were 0.4 eV from measured ones on average, and anion vacancies' 0.6 eV; formation energies were 0.5 eV off for Schottky and Frenkel pairs, nearly all in halides, and a like calculation of neutral oxygen vacancies was 0.8 eV off."}}, "run_times": {"this_property": ["Our DFT code, r²SCAN single point (22 atoms, 32 k-points): 11 s on 4 vCPUs (Intel Xeon).", "Our DFT code, HSE06 single point with band energies (22 atoms, 3×3×3 k-mesh, bands at 2 k-points): 35 s on 16 vCPUs (AMD EPYC).", "Our DFT code, r²SCAN single point with band energies (22 atoms, 80 k-points, bands at 4 k-points): 19 s on 4 vCPUs (Intel Xeon).", "Our DFT code, r²SCAN DFPT Γ-point phonons, permittivity and Born charges with their ground state (22 atoms, 32 k-points, further k-points of its own for the field's response): 57 s on 16 vCPUs (Intel Xeon).", "pydefect, finite-size charge corrections, 15 runs: 1 to 3 s each on 4 vCPUs, summing to 30 s.", "Its runs, timed or not, include those on the perfect crystal, and any on an element, but not those behind its hull of competing phases."]}}